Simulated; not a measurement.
{"formula": "LiScOSe", "space_group": "I-4m2", "property": "effective masses", "method": {"name": "r²SCAN without spin–orbit coupling or phonons, as the bare bands' conductivity masses, averaged over each edge's carriers at 300 K", "program": "The DFT code and BoltzTraP2 26.3.1", "known_error": "In our tests against HSE06 with spin–orbit coupling, r²SCAN's mean masses were 8% off for the electrons of 12 semiconductors and 13% off for the holes of nine, which were mostly too light."}, "notes": ["A carrier's mass is the harmonic mean over directions.", "The distance to the next band is the least at one k-point, among the states within 0.1 eV of the edge.", "Values are capped at 50 mₑ. A heavier mass is only rough, and the interpolation's noise can make it far too light.", "Coordinates of k are in the reciprocal axes of the conventional cell.", "The remaining notes are on the crystal's structure and ground state.", "The gap in r²SCAN is typically 20 to 30% too narrow, by our tests."], "values": {"electron_mass_mₑ": 1.1, "electron_masses_by_direction_mₑ": {"in the ab plane": 0.75, "along c": "over 50"}, "electron_density_of_states_mass_mₑ": 2.2, "effective_density_of_conduction_states_at_300_K_per_cm3": 8.4e+19, "conduction_bottom_at": "zone-boundary point k = (0.5, 0.5, 0)", "distance_to_the_next_conduction_band_eV": 0.12, "hole_mass_mₑ": 0.64, "hole_masses_by_direction_mₑ": {"in the ab plane": 0.43, "along c": "over 50"}, "hole_density_of_states_mass_mₑ": 3.2, "effective_density_of_valence_states_at_300_K_per_cm3": 1.4e+20, "valence_top_at": "zone-boundary point k = (0.5, 0, 0.5)", "distance_to_the_next_valence_band_eV": 0.59}, "structure": {"cell": {"a": 3.728, "c": 18.855}, "sites": [["Li", "4e", 0, 0, 0.2021], ["Sc", "4f", 0, 0.5, 0.0507], ["O", "2a", 0, 0, 0], ["O", "2b", 0, 0, 0.5], ["Se", "4e", 0, 0, 0.3388]], "relaxed_in": "r²SCAN", "starting_structure": "a calculated one from the Open Quantum Materials Database"}, "ground_state": {"method": "r²SCAN", "program": "dft", "energy_above_hull_meV_per_atom": 89, "magnetic_order": "none"}, "notes_on_the_results": {"notes": ["Electrons, whose edge lies at the zone-boundary point k = (0.5, 0.5, 0): 0.75 mₑ in the ab plane and 460 along c, with a harmonic mean of 1.12. Their density-of-states mass, with all bands and valleys, is 2.24 mₑ. At the edge's own wavevector, the next band lies 0.16 eV higher. Among the states within 0.1 eV of the edge, that vertical distance falls to about 0.12 eV.", "Holes, whose edge lies at the zone-boundary point k = (0.5, 0, 0.5): 0.43 mₑ in the ab plane and 74 along c, with a harmonic mean of 0.64. Their density-of-states mass, with all bands and valleys, is 3.17 mₑ. At the edge's own wavevector, the next band lies 0.63 eV lower. Among the states within 0.1 eV of the edge, that vertical distance falls to about 0.59 eV."]}, "run_times": {"this_property": ["r²SCAN single point with band energies, 3 runs (8 atoms, 72 k-points): from 7 s (bands at 2 k-points) to 20 s (bands at 187 k-points) on 4 vCPUs (Intel Xeon), summing to 38 s.", "r²SCAN single point with band energies, 4 runs (8 atoms, 72 k-points): from 7 s (bands at 251 k-points) to 12 s (bands at 320 k-points) on 16 vCPUs (Intel Xeon), summing to 38 s.", "BoltzTraP2, band interpolation and Boltzmann transport (8 atoms, 3 bands, 715 irreducible k-points): 33 s on 4 vCPUs (AMD EPYC).", "Together these used 15 vCPU-minutes."]}}